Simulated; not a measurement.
{"formula": "C20H8S2", "space_group": "P2_1/c", "property": "spin–orbit splittings at the band edges", "method": {"name": "r²SCAN with spin–orbit coupling", "program": "dft", "known_error": "In our tests on 11 semiconductors with no atom heavier than tellurium, r²SCAN's split-off energies were typically 5% under the measured ones (in Carrier and Wei, arXiv:cond-mat/0403409), while its gaps are usually too narrow, and its spin splittings have had only one test against measurement (Sakano et al., arXiv:1205.3005)."}, "notes": ["The bands, and so the gap, were made self-consistent with spin–orbit coupling, with no atom moved.", "The crystal has an inversion, which with time reversal keeps every level twofold, so no band's spins are split.", "Coordinates of k are in the reciprocal axes of the conventional cell."], "caution": "The crystal's structure or ground state is in some doubt; see the notes after the results.", "values": {"r²SCAN_gap_without_the_coupling_eV": 2.01, "r²SCAN_gap_with_the_coupling_eV": 2.01, "valence_top_at": "zone-boundary point k = (0, 0.5, 0.5)", "conduction_bottom_at": "near k = (0.5, 0.46, 0)", "valence_spin_splitting_meV": 0, "valence_spin_splitting_coefficient_α_eV_Å": 0, "conduction_spin_splitting_meV": 0, "conduction_spin_splitting_coefficient_α_eV_Å": 0}, "structure": {"cell": {"a": 9.59, "b": 4.321, "c": 16.836, "beta": 116.37}, "sites": [["C", "4e", 0.023, 0.2075, 0.0713], ["C", "4e", 0.0457, 0.0897, 0.641], ["C", "4e", 0.0934, 0.4942, 0.8546], ["C", "4e", 0.1248, 0.6078, 0.4884], ["C", "4e", 0.1471, 0.095, 0.0579], ["C", "4e", 0.2042, 0.0096, 0.6966], ["C", "4e", 0.2412, 0.5958, 0.9143], ["C", "4e", 0.2591, 0.6982, 0.4836], ["C", "4e", 0.3002, 0.1731, 0.1116], ["C", "4e", 0.3281, 0.1232, 0.6829], ["H", "4e", 0.0853, 0.1658, 0.303], ["H", "4e", 0.2303, 0.648, 0.2517], ["H", "4e", 0.3412, 0.511, 0.9069], ["H", "4e", 0.4453, 0.0506, 0.7272], ["S", "4e", 0.4196, 0.5168, 0.5712]], "relaxed_in": "r²SCAN+rVV10", "starting_structure": "a measured one from the Crystallography Open Database"}, "ground_state": {"method": "r²SCAN+rVV10", "program": "dft", "energy_above_hull_meV_per_atom": 160, "magnetic_order": "none"}, "notes_on_the_results": {"notes": ["Without the coupling, neither edge is a threefold level that lies clear of the other bands, so no split-off energy is given.", "The remaining notes are on the crystal's structure and ground state.", "In our tests on crystals of molecules, so narrow a gap in r²SCAN+rVV10 was typically 25 to 40% narrower than HSE06's, which may itself be too narrow."]}, "run_times": {"this_property": ["r²SCAN single point, 2 runs (60 atoms): 12 s (16 k-points) and 28 s (72 k-points) on 16 vCPUs (Intel Xeon).", "r²SCAN single point with band energies, 4 runs (60 atoms, 16 k-points): from 5 s (bands at 10 k-points) to 47 s (bands at 55 k-points) on 16 vCPUs, summing to 83 s.", "r²SCAN+SOC single point with band energies (60 atoms, 16 k-points, with a search for the band edges over many further k-points): 25 s on 16 vCPUs (AMD EPYC).", "Together these used 39 vCPU-minutes."]}}